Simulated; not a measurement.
{"formula": "C6H4Cl3CsN2O3", "space_group": "P2_1/m", "property": "lattice thermal conductivity", "of": {"temperature_K": 300}, "method": {"name": "harmonic phonons by finite displacements in r²SCAN+rVV10", "program": "Our DFT code for the forces and phonopy 4.13 for the interpolation, with our own scripts for the force constants and sums", "known_error": "In our tests of r²SCAN, 11 of 136 crystals with a measured structure had an imaginary mode, and in 7 crystals whose lowest mode was at 20i to 73i cm⁻¹, VASP's lay within 9 cm⁻¹ of it."}, "notes": ["Wavevectors q are in the reciprocal axes of the conventional cell.", "The remaining notes are on the crystal's structure and ground state.", "The gap in r²SCAN+rVV10 is typically 20 to 30% too narrow, by our tests."], "caution": "Some of these results are doubtful; see the notes after them.", "structure": {"cell": {"a": 7.035, "b": 6.582, "c": 11.632, "beta": 102.79}, "sites": [["Cs", "2e", 0.2187, 0.25, 0.1242], ["C", "2e", 0.1309, 0.25, 0.8295], ["C", "2e", 0.2061, 0.25, 0.5296], ["C", "2e", 0.2324, 0.25, 0.7279], ["C", "2e", 0.4066, 0.25, 0.5409], ["C", "2e", 0.4327, 0.25, 0.7486], ["C", "2e", 0.5293, 0.25, 0.6549], ["O", "2e", 0.6716, 0.25, 0.1727], ["O", "4f", 0.0914, 0.0799, 0.8674], ["N", "2e", 0.1189, 0.25, 0.6193], ["N", "2e", 0.7237, 0.25, 0.6745], ["H", "2e", 0.801, 0.25, 0.6107], ["H", "2e", 0.8007, 0.25, 0.7585], ["H", "4f", 0.2481, 0.6326, 0.8364], ["Cl", "2e", 0.0499, 0.25, 0.3919], ["Cl", "2e", 0.5156, 0.25, 0.422], ["Cl", "2e", 0.5674, 0.25, 0.8937]], "relaxed_in": "r²SCAN+rVV10", "starting_structure": "a measured one from the Crystallography Open Database"}, "values": {"conductivity_W_per_m_K": null}, "ground_state": {"method": "r²SCAN+rVV10", "program": "our DFT code", "energy_above_hull_meV_per_atom": 229, "magnetic_order": "none"}, "notes_on_the_results": {"notes": ["No conductivity was calculated, since the Boltzmann equation needs every phonon to be real.", "There are imaginary modes at 6 of the 8 wavevectors that were calculated. The lowest calculated mode is 52i cm⁻¹ at q = (1/2, 0, 0). It has 51% of its kinetic energy on O, 19% on Cs and 13% on Cl. H moves furthest. So the crystal would distort at 0 K, unless zero-point motion prevents it. Heat can make such a structure stable, which harmonic phonons can't show."]}, "run_times": {"this_property": ["Our DFT code, r²SCAN+rVV10 single point, 297 runs: from 11 s (38 atoms, 32 k-points) to 31 s (76 atoms, 16 k-points) on 16 vCPUs (AMD EPYC), summing to 1.7 h.", "Our DFT code, r²SCAN DFPT permittivity and Born charges with their ground state (38 atoms, 24 k-points, further k-points of its own for the field's response): 24 s on 16 vCPUs (AMD EPYC).", "phonopy, phonon spectrum and thermal properties from given force constants (38 atoms): 20 s on 4 vCPUs (Intel Xeon).", "phonopy, phonon density of states from given force constants (38 atoms): 5 s on 4 vCPUs (Intel Xeon).", "Together these used 28 vCPU-hours."]}}